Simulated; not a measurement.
{"material": "amorphous SiO₂/largely crystalline HfO₂ with an oxide layer of 50% B and 50% Y", "family": "dipole layers between amorphous silica and largely crystalline hafnia", "design": {"dopant": "B", "codopant": "Y", "share": 50}, "added_cations_1e14_per_cm2": {"B": 3.63, "Y": 3.63}, "method": "Learned potentials made this structure. NEP89 quenched the two films, and PET-MAD relaxed them, and then, with every mass set to 25 u, melted the middle of the stack at 5000 K, held it at 3200 K for 4.5 ps, cooled it to 1400 K in 9 ps and then to 100 K, and relaxed it. r²SCAN at 500 eV (PAW, Γ point, dipole correction) then relaxed it for up to 12 steps, towards 0.12 eV/Å. Atoms tagged 0 stayed where the potentials put them, and those tagged 2 moved as one body. The undoped stacks' and crystalline oxides' values were calculated beforehand in the DFT code, with the same PAW files. A threshold shift is the vacuum step of a blank, which is the same stack with a layer of HfO₂, less this stack's.", "check_against_measurements": "This method missed its check: for six elements, differences between mean shifts were 0.32 V off, where 0.25 was allowed and predicting no change gives 0.44. That supports a large change's direction, and not its size. The other quantities are unchecked. No measured shift was compared for B. Measured with Y alone, in other stacks: −0.14 V for 0.1 nm of its oxide, and −0.22 V for 0.7 nm (Zheng et al., IEEE Transactions on Electron Devices, 2022).", "limits": "There is no silicon channel, gate metal or fixed charge, and the layer was put at the interface by hand. The potentials have no explicit long-range electrostatics. PET-MAD's energies favour large dipoles more than r²SCAN's do, so it probably exaggerates differences between layers. The slab's free faces can set its gap. The melt's height is fixed by an assumed volume for each oxide, which the added thickness mostly repeats.", "note": "This is one small glass. Its step scatters from glass to glass by 0.6 to 1.2 V, depending on the layer, so only the mean of many is a prediction. A state's shares are as the DFT code divides it among the atoms, and another division would give other shares.", "zero_of_the_shifts": "The blank only adds HfO₂ to HfO₂, which should shift nothing, yet its vacuum step lies 0.26 ± 0.05 V from that of the stack with no layer, for an unknown cause. So the zero of these shifts is unsure by about that much, and those from the blank were mostly more negative than the measured ones. This layer's mean shift is negative from the blank and positive from the stack with no layer, so the calculation doesn't show which way it moves a threshold.", "threshold_shift_of_all_cells_V": {"mean": -0.194, "standard_error": 0.08, "cells": 128, "mean_from_the_stack_with_no_layer": 0.071}, "r2SCAN": {"vacuum_step_hafnia_less_silica_eV": -1.415, "slab_gap_eV": 3.769, "highest_filled_state_shares": {"O": 0.94, "Si": 0.0, "Hf": 0.03, "Y": 0.01, "B": 0.01}, "lowest_empty_state_shares": {"O": 0.39, "Si": 0.0, "Hf": 0.6, "Y": 0.01, "B": 0.0}, "threshold_shift_V": -0.047, "largest_force_left_eV_per_angstrom": 0.249, "dopants": {"B": {"effective_coordination_number": 2.96, "oxygen_bond_angstrom": 1.369, "share_of_its_oxygens_on_Si": 0.33, "share_of_its_oxygens_on_Hf": 0.67}, "Y": {"effective_coordination_number": 4.86, "oxygen_bond_angstrom": 2.271, "share_of_its_oxygens_on_Si": 0.32, "share_of_its_oxygens_on_Hf": 0.74}}, "Si_O_Si_bridges": 42, "oxygens_on_one_Si": 12, "O_O_bonds": 0}, "structure_from_the_learned_potentials": {"cell_angstrom": [10.5, 10.5, 29.0], "elements": "O Si O O O O O O O O O O O Si Si Si O O Si Si O O O O Si Si O Si Si O Si O Si O O O O Si O Si Si O O O Si O O O O O Si O O O O O O O Si O Si O Si O O Si Si Si Si O O O Hf O O Hf Hf O O O O O O O O O O O O Hf O O O Hf O Hf O O O O O O Hf O Hf O O Hf Hf Hf O O Hf O O O Hf Hf O O O O Hf O Hf Hf O Hf O Hf O Hf O O Hf Hf O O O Hf O O O Hf Y O O O Y O B B B Y O O O O O O B Y O O", "tags": "01100111000100001100110111110001100100111000001010010110000111100011001111121122222111212221111211212221112211212222112211212122112221122211121211111111111111111111", "positions_angstrom": [[9.02, 7.674, 6.154], [9.234, 10.15, 15.746], [3.22, 7.936, 14.226], [6.569, 7.898, 8.764], [5.704, 0.952, 7.805], [0.791, 7.069, 15.446], [8.568, 8.791, 15.039], [2.633, 1.761, 9.777], [7.184, 9.766, 6.216], [5.627, 4.313, 5.588], [6.888, 3.154, 7.472], [9.746, 3.227, 12.798], [9.786, 10.264, 6.113], [10.114, 6.482, 6.492], [3.222, 9.884, 6.434], [6.782, 3.162, 5.844], [10.145, 9.873, 10.92], [7.685, 6.622, 13.98], [4.653, 4.762, 6.853], [9.652, 3.538, 6.128], [5.605, 6.058, 10.428], [0.683, 7.476, 10.64], [3.261, 10.345, 7.986], [5.729, 2.513, 9.901], [4.134, 5.842, 11.051], [2.072, 7.835, 9.868], [2.113, 9.479, 9.922], [9.918, 8.284, 11.216], [9.175, 4.836, 8.75], [6.327, 1.685, 5.354], [5.993, 0.391, 6.281], [7.068, 9.958, 10.279], [8.157, 8.115, 13.63], [0.166, 2.249, 5.987], [3.303, 5.57, 6.429], [9.566, 8.05, 12.767], [5.41, 5.811, 7.819], [2.508, 6.942, 6.846], [7.076, 9.097, 12.841], [5.559, 2.432, 11.524], [7.746, 8.765, 9.421], [2.224, 7.022, 8.438], [3.272, 8.268, 6.353], [9.987, 6.098, 8.084], [8.67, 9.215, 6.644], [1.891, 0.118, 5.812], [8.583, 7.815, 10.422], [4.352, 3.371, 7.69], [5.929, 0.896, 12.148], [10.084, 5.055, 5.681], [0.534, 0.724, 6.516], [9.746, 4.293, 10.198], [1.067, 7.062, 6.134], [3.937, 2.359, 11.923], [6.293, 3.546, 12.348], [8.748, 9.251, 8.266], [8.274, 3.358, 5.272], [9.363, 3.619, 7.711], [5.638, 2.512, 8.278], [3.532, 4.433, 10.453], [7.172, 10.366, 11.841], [4.325, 5.841, 12.676], [10.314, 3.221, 11.307], [4.597, 10.316, 5.714], [0.81, 0.624, 8.145], [6.348, 6.304, 9.019], [2.84, 2.992, 10.857], [3.462, 6.392, 13.981], [2.168, 0.381, 9.035], [7.698, 5.417, 9.014], [8.529, 0.706, 12.032], [3.244, 7.156, 10.753], [1.98, 8.944, 15.576], [0.357, 8.917, 19.948], [4.948, 1.348, 18.633], [1.983, 0.817, 23.295], [3.936, 5.187, 16.99], [5.65, 9.326, 18.068], [3.732, 7.216, 23.727], [3.732, 10.023, 23.668], [7.231, 10.025, 23.675], [7.234, 1.966, 23.726], [3.732, 4.774, 23.673], [7.596, 0.788, 19.58], [7.183, 3.429, 20.086], [1.864, 2.758, 18.274], [8.972, 4.82, 21.719], [3.546, 8.693, 20.102], [8.981, 7.542, 21.911], [8.982, 0.82, 23.298], [5.481, 10.068, 21.714], [2.982, 0.056, 15.015], [5.222, 3.882, 17.766], [2.005, 7.819, 19.225], [7.049, 5.946, 16.83], [1.983, 6.068, 23.3], [8.825, 7.49, 18.358], [2.626, 3.842, 16.356], [8.971, 10.069, 21.713], [5.368, 2.737, 15.202], [7.23, 4.776, 23.681], [5.481, 4.82, 21.718], [5.484, 0.818, 23.299], [8.738, 9.979, 17.29], [5.634, 4.717, 19.619], [4.905, 6.32, 18.51], [3.732, 1.964, 23.725], [0.233, 3.404, 22.199], [9.664, 2.934, 14.794], [1.798, 4.505, 19.565], [1.98, 4.816, 21.717], [10.082, 0.931, 19.176], [3.734, 8.654, 22.196], [1.983, 2.289, 21.908], [5.482, 7.541, 21.914], [1.98, 10.064, 21.712], [5.956, 2.107, 17.037], [9.117, 5.979, 19.689], [0.23, 10.024, 23.665], [0.233, 7.216, 23.725], [7.086, 6.102, 19.797], [0.64, 6.211, 19.919], [0.233, 8.653, 22.195], [6.075, 8.266, 16.15], [7.232, 3.409, 22.202], [8.98, 9.659, 19.221], [7.234, 7.218, 23.728], [3.733, 3.405, 22.199], [0.315, 3.199, 20.179], [8.781, 2.57, 19.083], [0.234, 1.965, 23.724], [8.981, 6.07, 23.302], [5.485, 2.292, 21.913], [9.312, 4.512, 18.473], [6.623, 7.363, 18.068], [5.483, 6.069, 23.303], [8.982, 2.293, 21.911], [0.231, 4.774, 23.67], [7.226, 8.819, 20.038], [5.823, 10.467, 19.69], [3.687, 3.914, 20.113], [1.982, 7.538, 21.91], [0.574, 2.569, 16.247], [7.232, 8.658, 22.199], [4.636, 0.918, 14.267], [2.204, 8.743, 17.537], [0.306, 9.906, 15.581], [4.457, 5.773, 15.153], [8.936, 6.161, 15.935], [5.74, 0.201, 16.077], [9.63, 0.597, 11.216], [0.987, 5.865, 14.819], [5.793, 9.449, 16.672], [6.342, 4.707, 14.188], [1.429, 3.411, 11.457], [7.834, 2.38, 17.408], [8.869, 1.059, 15.036], [10.183, 1.706, 10.678], [2.428, 5.893, 18.216], [2.055, 5.59, 13.984], [1.663, 3.027, 16.888], [1.525, 1.113, 19.743], [0.043, 4.906, 15.016], [8.138, 4.077, 15.146]]}, "structure_after_r2SCAN": {"cell_angstrom": [10.5, 10.5, 29.0], "elements": "O Si O O O O O O O O O O O Si Si Si O O Si Si O O O O Si Si O Si Si O Si O Si O O O O Si O Si Si O O O Si O O O O O Si O O O O O O O Si O Si O Si O O Si Si Si Si O O O Hf O O Hf Hf O O O O O O O O O O O O Hf O O O Hf O Hf O O O O O O Hf O Hf O O Hf Hf Hf O O Hf O O O Hf Hf O O O O Hf O Hf Hf O Hf O Hf O Hf O O Hf Hf O O O Hf O O O Hf Y O O O Y O B B B Y O O O O O O B Y O O", "tags": "01100111000100001100110111110001100100111000001010010110000111100011001111121122222111212221111211212221112211212222112211212122112221122211121211111111111111111111", "positions_angstrom": [[9.02, 7.674, 6.154], [9.049, 10.269, 15.506], [2.883, 8.045, 13.874], [6.569, 7.898, 8.764], [5.704, 0.952, 7.805], [0.667, 7.088, 15.355], [8.3, 8.884, 14.978], [2.643, 1.764, 9.763], [7.184, 9.766, 6.216], [5.627, 4.313, 5.588], [6.888, 3.154, 7.472], [9.68, 3.257, 12.71], [9.786, 10.264, 6.113], [10.114, 6.482, 6.492], [3.222, 9.884, 6.434], [6.782, 3.162, 5.844], [10.138, 9.908, 10.877], [7.595, 6.685, 13.798], [4.653, 4.762, 6.853], [9.652, 3.538, 6.128], [5.59, 6.062, 10.42], [0.658, 7.505, 10.64], [3.261, 10.345, 7.986], [5.741, 2.571, 9.887], [4.095, 5.857, 10.977], [2.044, 7.853, 9.856], [2.105, 9.492, 9.919], [9.9, 8.333, 11.216], [9.175, 4.836, 8.75], [6.327, 1.685, 5.354], [5.993, 0.391, 6.281], [7.02, 10.023, 10.195], [8.066, 8.177, 13.537], [0.166, 2.249, 5.987], [3.303, 5.57, 6.429], [9.541, 8.155, 12.775], [5.41, 5.811, 7.819], [2.508, 6.942, 6.846], [7.029, 9.153, 12.7], [5.572, 2.541, 11.503], [7.723, 8.794, 9.415], [2.224, 7.022, 8.438], [3.272, 8.268, 6.353], [9.987, 6.098, 8.084], [8.67, 9.215, 6.644], [1.891, 0.118, 5.812], [8.556, 7.864, 10.435], [4.352, 3.371, 7.69], [5.909, 0.998, 12.097], [10.084, 5.055, 5.681], [0.534, 0.724, 6.516], [9.774, 4.323, 10.172], [1.067, 7.062, 6.134], [3.927, 2.436, 11.889], [6.23, 3.681, 12.332], [8.748, 9.251, 8.266], [8.274, 3.358, 5.272], [9.363, 3.619, 7.711], [5.638, 2.512, 8.278], [3.494, 4.462, 10.349], [7.122, 10.447, 11.756], [4.182, 5.848, 12.606], [10.323, 3.24, 11.259], [4.597, 10.316, 5.714], [0.81, 0.624, 8.145], [6.348, 6.304, 9.019], [2.826, 3.028, 10.804], [3.189, 6.493, 13.778], [2.168, 0.381, 9.035], [7.698, 5.417, 9.014], [8.49, 0.777, 11.903], [3.24, 7.195, 10.709], [1.755, 9.069, 15.296], [0.098, 9.242, 19.646], [4.518, 1.435, 18.324], [1.637, 1.158, 23.017], [3.603, 5.282, 16.796], [5.657, 9.562, 17.715], [3.386, 7.556, 23.449], [3.386, 10.363, 23.39], [6.885, 10.365, 23.397], [6.888, 2.307, 23.448], [3.386, 5.114, 23.395], [7.238, 1.073, 19.271], [6.929, 3.763, 19.799], [1.503, 2.844, 18.244], [8.626, 5.161, 21.441], [3.181, 9.128, 19.778], [8.635, 7.882, 21.634], [8.635, 1.16, 23.02], [5.135, 10.409, 21.436], [2.77, 0.187, 14.826], [4.952, 4.045, 17.594], [1.695, 8.009, 18.942], [6.651, 6.102, 16.348], [1.636, 6.408, 23.022], [8.468, 7.587, 17.987], [2.253, 3.924, 16.317], [8.625, 10.409, 21.436], [5.016, 2.975, 15.058], [6.884, 5.116, 23.403], [5.135, 5.16, 21.44], [5.137, 1.159, 23.021], [8.731, 10.221, 17.1], [5.323, 5.009, 19.365], [4.594, 6.54, 18.18], [3.386, 2.304, 23.447], [-0.113, 3.745, 21.922], [9.426, 3.009, 14.667], [1.454, 4.726, 19.331], [1.634, 5.156, 21.439], [9.816, 1.234, 19.123], [3.388, 8.994, 21.919], [1.637, 2.63, 21.63], [5.136, 7.881, 21.636], [1.634, 10.405, 21.434], [5.649, 2.278, 16.818], [8.788, 6.09, 19.362], [-0.116, 10.364, 23.387], [-0.113, 7.556, 23.447], [6.765, 6.386, 19.44], [0.277, 6.526, 19.573], [-0.113, 8.993, 21.918], [5.518, 8.444, 15.775], [6.886, 3.75, 21.924], [8.667, 9.993, 19.028], [6.888, 7.558, 23.45], [3.387, 3.745, 21.921], [-0.288, 3.846, 19.884], [8.49, 2.814, 18.811], [-0.112, 2.305, 23.446], [8.635, 6.41, 23.025], [5.139, 2.632, 21.636], [8.923, 4.815, 17.903], [6.333, 7.517, 17.618], [5.137, 6.409, 23.026], [8.636, 2.633, 21.634], [-0.115, 5.114, 23.393], [6.943, 9.104, 19.824], [5.49, 10.631, 19.384], [3.372, 4.235, 19.846], [1.636, 7.879, 21.632], [0.245, 2.577, 16.21], [6.886, 8.999, 21.922], [4.332, 1.185, 14.023], [1.788, 9.075, 17.335], [0.09, 10.004, 15.13], [4.111, 5.968, 15.035], [8.79, 6.095, 15.955], [5.517, 0.418, 15.752], [9.618, 0.637, 11.139], [0.794, 5.901, 14.672], [5.515, 9.657, 16.306], [6.153, 4.988, 14.153], [1.433, 3.424, 11.446], [7.537, 2.566, 17.145], [8.614, 1.149, 14.801], [10.214, 1.733, 10.62], [2.134, 6.118, 18.006], [1.81, 5.642, 13.763], [1.309, 3.085, 16.854], [1.381, 0.808, 19.267], [-0.126, 4.929, 14.903], [7.929, 4.162, 15.006]]}, "run_times": ["melt and quench of 2 cells with the learned potential PET-MAD, 64 runs (164 atoms): 2,114 to 5,485 s each on 4 vCPUs (AMD EPYC, Intel Xeon).", "r²SCAN relaxation, 128 runs (164 atoms): 118 to 1,173 s each on 16 vCPUs (AMD EPYC, Intel Xeon).", "HSE06 single point, 4 runs (164 atoms): 602 to 1,145 s each on 16 vCPUs (Intel Xeon)."]}